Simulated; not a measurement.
{"formula": "Na3IBr2", "space_group": "Immm", "property": "band gap", "method": {"name": "HSE06, without phonons or spin–orbit coupling, but for the values that name the coupling", "program": "dft"}, "notes": ["The change that spin–orbit coupling makes to the gap is from HSE06 made self-consistent with it.", "Coordinates of k are in the reciprocal axes of the conventional cell."], "values": {"band_gap_eV": 4.75, "gap_type": "indirect, but nearly direct", "valence_top_at": "zone-boundary point k = (0, 0, 1)", "conduction_bottom_at": "Γ", "least_direct_gap_eV": 4.77, "least_direct_gap_at": "Γ", "band_gap_with_spin_orbit_eV": 4.58, "gap_type_with_spin_orbit": "direct, or nearly so", "least_direct_gap_with_spin_orbit_eV": 4.58}, "structure": {"cell": {"a": 4.29, "b": 6.098, "c": 12.873}, "sites": [["Na", "2a", 0, 0, 0], ["Na", "4i", 0, 0, 0.3204], ["I", "2d", 0.5, 0, 0.5], ["Br", "4j", 0.5, 0, 0.1656]], "relaxed_in": "r²SCAN+rVV10", "starting_structure": "a calculated one from the Alexandria database"}, "ground_state": {"method": "r²SCAN+rVV10", "program": "dft", "energy_above_hull_meV_per_atom": 13, "band_gap_eV": 4.36, "band_gap_with_spin_orbit_eV": 4.2, "magnetic_order": "none"}, "notes_on_the_results": {"on_the_method": {"known_error": "In our tests on ten ionic halides to which it gave 4 to 6 eV, HSE06 was 1.1 to 2.6 eV narrower than the measured band gap."}}, "run_times": {"this_property": ["HSE06 single point with band energies (6 atoms, 36 k-points, bands at 1 k-point): 15 s on 16 vCPUs (Intel Xeon).", "HSE06 single point (6 atoms, 32 k-points): 6 s on 16 vCPUs (Intel Xeon).", "HSE06+SOC single point (6 atoms, 32 k-points): 35 s on 16 vCPUs (Intel Xeon).", "Together these used 15 vCPU-minutes."]}}